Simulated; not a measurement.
{"formula": "TlMgF3", "space_group": "Pm-3m", "property": "band gap under pressure", "method": {"name": "r²SCAN, from cells of slightly less and more volume with the shape and atoms relaxed, at 0 K", "program": "dft", "known_error": "In our tests of r²SCAN on nine mostly stiff crystals without moments, the gap's dE/d ln V was on average 1.0 eV from the measured one and its dE/dP 7 meV per GPa, though a soft crystal's error per GPa can be many times that."}, "notes": ["The slopes leave out spin–orbit coupling, which can change them.", "The remaining notes are on the crystal's structure and ground state.", "Without spin–orbit coupling, the gap in r²SCAN of a halide of Tl or Pb is typically about 10% too narrow.", "With spin–orbit coupling a gap in r²SCAN is usually too narrow, so it needn't be nearer the real one than the gap without."], "caution": "Some of these results are doubtful; see the notes after them.", "structure": {"cell": {"a": 4.08}, "sites": [["Tl", "1a", 0, 0, 0], ["Mg", "1b", 0.5, 0.5, 0.5], ["F", "3c", 0, 0.5, 0.5]], "relaxed_in": "r²SCAN", "starting_structure": "a calculated one from the Materials Project"}, "values": {"gap_slope_with_pressure_meV_per_GPa": -18.5, "gap_slope_with_log_volume_eV": 1.49, "least_direct_gap_slope_with_log_volume_eV": 0.97, "hydrostatic_bulk_modulus_GPa": 80.4}, "ground_state": {"method": "r²SCAN", "program": "dft", "energy_above_hull_meV_per_atom": 0, "band_gap_eV": 4.65, "band_gap_with_spin_orbit_eV": 4.41, "magnetic_order": "none"}, "notes_on_the_results": {"notes": ["With 2% less and more volume (steps of 0.02 in ln V), and the shape and atoms relaxed, the pressure changes by +1.68 and −1.53 GPa, which is a bulk modulus of 80.4 GPa.", "The r²SCAN gap changes by −30 meV when squeezed and by +29 meV when stretched, so dE/d ln V is 1.49 eV and dE/dP is −18.5 meV per GPa.", "The least direct gap changes by −20 meV when squeezed and by +19 meV when stretched, so its dE/d ln V is 0.97 eV and its dE/dP is −12.1 meV per GPa.", "A slope of under 1 eV in the volume is within the method's error, so even its sign is unsure."]}, "run_times": {"this_property": ["r²SCAN relaxation in a fixed cell, 3 runs (5 atoms, 9×9×9 k-mesh, 1 step): 5 s each on 4 vCPUs (Intel Xeon), summing to 15 s.", "r²SCAN single point with band energies, 3 runs (5 atoms, 128 k-points, bands at 21 k-points): 4 to 5 s each on 4 vCPUs (Intel Xeon), summing to 13 s.", "Together these used 1.9 vCPU-minutes."]}}